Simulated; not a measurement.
{"formula": "Mg3Zn2Ga", "space_group": "Cmmm", "property": "Bader charges", "method": {"name": "r²SCAN, with Bader's analysis of the density", "program": "our DFT code", "known_error": "In our tests on over 100 crystals, our DFT code's and VASP's mean charges of an element differed by 0.01 e in the median, and by about 0.3 e at most, in perchlorates, where our DFT code's match a calculation with all the electrons."}, "notes": ["A Bader charge is not an oxidation state: in a salt it's usually smaller, and in an alloy it also counts how the atoms share the space.", "Our own script averages the atoms' charges, and gives any maximum of the density on a bond between two like atoms of a non-metal or metalloid to those atoms.", "Electrons between the atoms, as in an electride, count as an atom's unless the density has a maximum there."], "structure": {"cell": {"a": 4.517, "b": 13.568, "c": 3.482}, "sites": [["Mg", "2a", 0, 0, 0], ["Mg", "4i", 0, 0.3321, 0], ["Zn", "4j", 0, 0.1682, 0.5], ["Ga", "2c", 0.5, 0, 0.5]], "relaxed_in": "r²SCAN", "starting_structure": "a calculated one from the Alexandria database"}, "values": {"mean_charges_e": {"Mg": 1.54, "Zn": -1.47, "Ga": -1.69}, "mean_basin_volumes_Å3": {"Mg": 6.5, "Zn": 28.2, "Ga": 30.9}}, "ground_state": {"method": "r²SCAN", "program": "our DFT code", "energy_above_hull_meV_per_atom": 77, "magnetic_order": "none"}, "run_times": {"this_property": ["Our DFT code, r²SCAN single point with Bader charges (6 atoms, 864 k-points): 24 s on 4 vCPUs (AMD EPYC)."]}}